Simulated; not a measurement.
{"film": "amorphous AlN", "guest": "Ni", "charge": "+1", "method": "Plane-wave PAW DFT in our DFT code, at Γ, in fixed periodic cells with one added atom of the guest. Many starts were proposed by a learned potential, and r²SCAN found every structure here, with a cutoff of 330 eV, coarse grids and a held total spin. Energies are single points at those structures, with a free spin and the program's search for lower electronic states, in r²SCAN, r²SCAN+rVV10 and PBEsol at 570 eV, and in HSE06 and DD-PBE0 at 510 eV. (The cutoffs are smooth, and the program's warnings quote their upper ends, 10% higher.) Another method may prefer another site, spin or path than r²SCAN's. DD-PBE0 is PBE0 with 1/ε∞ of exact exchange, here 0.23. A full shell with a wide gap was tested for a magnetic state only in r²SCAN. There is no spin–orbit coupling, and no thermal or zero-point term. A cell's highest filled and lowest empty Kohn–Sham levels are given where they lie at the guest, shifted for its images, which can put them outside the gap.", "cells": "The film is modelled by 6 periodic cells, with no surface, which were chosen from 12 for a low energy and a wide gap. First the learned potential PET-MAD-S 1.6 quenched them from the melt at a median rate of about 100 K/ps, with springs to keep hot anions from pairing. r²SCAN, in an earlier build of our DFT code, then aged each by keeping whichever of over 100 local disturbances lowered it, and r²SCAN+rVV10 relaxed it to zero stress. This record uses 3 of them.", "check_against_measurements": "This film and charge haven't been checked. In the method's main check, which it missed, singly charged ions' barriers in SiO₂ and As₂Se₃ were about a quarter too low. Six looser comparisons were from 56% too low to 31% too high, and four disputed or doubtful measurements were missed by factors of 2 to 9.", "known_errors": "Cells' barriers scatter by a median 21% of their mean. A missed chain leaves a barrier too high, and a missed site too low. Searched twice as hard from another seed, 11 barriers under 2.8 eV moved by a mean of 7% (37% at worst). Higher ones are usually too high: 11 moved by a mean of 12% (39% at worst), mostly downwards. The RPA, at r²SCAN's structures, differed from 113 full shells' barriers by a mean of 4%, and VASP's r²SCAN from 14 barriers by 1%. In cells four times as large, 9 barriers at charge +1 moved by a mean of 1.4%, and 3 other saddles weren't found again. Real films have rarer and deeper traps, and other defects, than a few small cells do.", "film_alone": {"atoms_in_a_cell": {"Al": 54, "N": 54}, "density_g_per_cm3": 3.11, "r²SCAN_permittivity_at_Γ_as_a_median_of_three_cells": {"static": 9.71, "optical": 4.26}, "gap_at_Γ_eV": {"r²SCAN": 2.81, "r²SCAN+rVV10": 2.77, "PBEsol": 2.27, "HSE06": 3.54, "DD-PBE0": 4.12}}, "definitions": "A cell's barrier is the highest top on the lowest chain of hops found that takes the guest from its lowest site to a site at least 10 Å away, and counts from the lowest site. The search, in r²SCAN, pulled the guest from the low sites in many directions, ran elastic bands between some of them, converged the saddles that mattered, and relaxed to both sides of each. The other methods were run only at the first site and r²SCAN's one or two highest tops, so they can miss their own highest. It's that atom's own barrier, with no field and no other defect. The charge is the whole cell's, and the barrier has no correction for its images. The film's strain energy is that of its atoms as they stand, with the guest taken away, over the untouched film. Its lasting change compares the last site with the first, each emptied and relaxed. Two of the film's atoms count as bonded up to 0.33 Å over their covalent radii's sum, unless both are Si, Ge, B or P and they share two or more N, O or C neighbours. A bond is listed as broken or made only if their distance also changes by over 0.5 Å, and a metal's contacts with metals, Si or Ge aren't listed.", "this_charge's_mean_energy_over_the_stablest_at_mid-gap_eV": {"r²SCAN": 0.27, "HSE06": 0.0}, "mean_barrier_eV": {"r²SCAN": 2.53, "r²SCAN+rVV10": 2.54, "PBEsol": 2.43, "HSE06": 2.55, "DD-PBE0": 2.55}, "methods_spread_percent_of_r²SCAN's": 5, "methods_agree_on_the_cells'_order": true, "rates": {"about": "log₁₀ of the rate a second of such a move, from each method's mean barrier, with an assumed prefactor of 10¹³ a second, no field, and the film and the charge unchanged. An error of 0.2 eV is 1.5 powers of ten at 400 °C.", "100 °C": {"r²SCAN": -21.2, "r²SCAN+rVV10": -21.3, "PBEsol": -19.8, "HSE06": -21.4, "DD-PBE0": -21.4, "r²SCAN's_slowest_and_fastest_cells": [-25.3, -15.7]}, "400 °C": {"r²SCAN": -5.9, "r²SCAN+rVV10": -6.0, "PBEsol": -5.2, "HSE06": -6.1, "DD-PBE0": -6.1, "r²SCAN's_slowest_and_fastest_cells": [-8.3, -2.9]}}, "by_cell": {"cell 1": {"search": "9 paths that a learned potential proposed, 226 pulls and 13 bands met 82 sites and 30 converged saddles, in 7,140 force calls, of which the last 3,674 gained little or nothing.", "barrier_eV": {"r²SCAN": 2.13, "r²SCAN+rVV10": 2.14, "PBEsol": 2.12, "HSE06": 2.18, "DD-PBE0": 2.18}, "r²SCAN": {"lowest_site": {"film's_bonds_changed": {"made": {"Al–N": 1}}, "neighbours_Å": "N 1.76, N 1.82, Al 2.34", "guest's_Bader_charge_e": 0.31, "cell's_moment_μB": 1.0, "guest's_Hirshfeld_moment_μB": 0.85, "highest_filled_level": {"over_the_film's_valence_edge_eV": -0.34, "share_on_the_guest": 0.63}, "lowest_empty_level": {"over_the_film's_valence_edge_eV": 0.92, "share_on_the_guest": 0.75}, "film's_strain_energy_eV": 1.08, "atoms_within_3.6_Å_of_the_guest_xyz": "N 1.15 1.21 0.55; N -1.30 -1.12 -0.62; Al -1.09 -0.01 -2.07; Al -0.12 -2.67 -0.34; Al -2.52 -0.49 0.87; Al 0.00 2.60 0.96; Al 2.10 0.24 1.86; Al 2.08 1.76 -0.91; N 1.52 -2.39 -1.30; N -1.88 -0.31 2.62; Al -0.31 -1.33 2.97; N -0.34 -2.81 1.64; N 0.19 -0.20 -3.31; N -0.97 3.16 -0.51; Al 1.75 -1.13 -2.64; N -3.15 1.15 0.36; N 2.59 0.43 -2.12; Al -2.44 2.21 -1.00; N 1.09 -0.14 3.38; N -0.31 2.36 2.69"}, "highest_top": {"distance_from_the_lowest_site_Å": 5.7, "film's_bonds_changed_since_then": {"broken": {"Al–N": 2}}, "neighbours_Å": "N 1.82, N 1.85, Al 2.15, Al 2.31, N 2.32", "guest's_Bader_charge_e": 0.22, "cell's_moment_μB": 1.0, "guest's_Hirshfeld_moment_μB": 0.83, "lowest_empty_level": {"over_the_film's_valence_edge_eV": 1.4, "share_on_the_guest": 0.73}, "film's_strain_energy_eV": 2.71, "atoms_within_3.6_Å_of_the_guest_xyz": "N -1.10 1.44 -0.17; N 0.26 -1.52 1.02; Al -1.60 -1.33 -0.52; Al 1.82 -0.39 1.37; N 1.62 1.48 0.75; Al 0.47 2.33 -0.56; N 1.54 1.46 -1.90; Al 2.84 1.00 -0.62; N 2.97 -0.81 -0.01; Al -2.39 1.32 -1.47; Al -0.73 -1.71 2.56; Al -2.30 1.89 1.09; N -2.60 -0.46 -1.86; Al 0.17 -3.25 0.29; N 1.40 -1.61 -2.50; N -1.06 -3.01 -1.14; N -3.08 -1.43 0.65; Al 2.47 -2.22 -1.06"}, "hops": [{"top_eV": 1.74, "neighbours_at_the_top_Å": "N 1.92, N 1.94, N 2.02, N 2.22, Al 2.26, Al 2.38, Al 2.41, Al 2.51", "next_site_eV": 0.72, "neighbours_there_Å": "N 2.04, N 2.10, N 2.27, N 2.31, Al 2.33, Al 2.40", "guest_moves_Å": 3.4, "film's_largest_move_Å": 1.1, "lesser_sites_passed": 3}, {"top_eV": 2.13, "neighbours_at_the_top_Å": "N 1.82, N 1.85, Al 2.15, Al 2.31, N 2.32", "next_site_eV": 0.44, "neighbours_there_Å": "N 2.02, N 2.12, N 2.17, N 2.17, Al 2.40, Al 2.41, Al 2.53", "guest_moves_Å": 5.2, "film's_largest_move_Å": 0.6, "lesser_sites_passed": 3}, {"top_eV": 1.93, "neighbours_at_the_top_Å": "N 2.02, N 2.07, Al 2.21, N 2.29, Al 2.35, Al 2.36, Al 2.85", "next_site_eV": 1.3, "neighbours_there_Å": "N 2.05, N 2.11, N 2.12, Al 2.47, Al 2.48, Al 2.54, Al 2.56, Al 2.60", "guest_moves_Å": 3.4, "film's_largest_move_Å": 0.2, "lesser_sites_passed": 1}], "film's_bonds_changed_at_the_end": {"broken": {"Al–N": 1}}, "lasting_change_in_the_film_eV": 0.0}}, "cell 2": {"search": "10 paths that a learned potential proposed, 268 pulls and 15 bands met 105 sites and 36 converged saddles, in 8,375 force calls, of which the last 3,786 gained little or nothing.", "barrier_eV": {"r²SCAN": 2.63, "r²SCAN+rVV10": 2.67, "PBEsol": 2.53, "HSE06": 2.55, "DD-PBE0": 2.56}, "r²SCAN": {"lowest_site": {"film's_bonds_changed": "none", "neighbours_Å": "N 1.84, N 2.07, N 2.10, Al 2.33", "guest's_Bader_charge_e": 0.34, "cell's_moment_μB": 1.0, "guest's_Hirshfeld_moment_μB": 0.87, "highest_filled_level": {"over_the_film's_valence_edge_eV": -0.14, "share_on_the_guest": 0.62}, "lowest_empty_level": {"over_the_film's_valence_edge_eV": 1.81, "share_on_the_guest": 0.74}, "film's_strain_energy_eV": 0.81, "atoms_within_3.6_Å_of_the_guest_xyz": "N -1.13 -0.17 1.44; N 2.04 -0.33 0.05; N -0.10 1.26 -1.68; Al 1.76 1.40 -0.61; Al 1.52 -1.74 -1.12; Al -1.75 2.02 -0.98; Al -0.46 -1.64 2.31; Al -1.15 1.65 2.05; Al -2.81 -0.59 0.63; Al -0.05 -0.03 -3.10; N -1.03 2.88 0.59; Al 2.36 -0.84 1.93; N 0.30 -3.20 -0.96; N 1.69 -0.89 -2.77; N -3.22 1.05 -0.21; N 1.33 -2.33 2.10; Al -1.33 -3.21 0.00; N 2.13 2.68 0.73; N -2.79 -2.10 -0.59"}, "highest_top": {"distance_from_the_lowest_site_Å": 7.5, "film's_bonds_changed_since_then": {"broken": {"Al–N": 3}, "made": {"Al–N": 2}}, "neighbours_Å": "N 1.87, N 1.92, Al 2.26, Al 2.29, Al 2.30, N 2.51", "guest's_Bader_charge_e": 0.23, "cell's_moment_μB": 1.0, "guest's_Hirshfeld_moment_μB": 0.82, "highest_filled_level": {"over_the_film's_valence_edge_eV": 0.53, "share_on_the_guest": 0.68}, "lowest_empty_level": {"over_the_film's_valence_edge_eV": 1.92, "share_on_the_guest": 0.63}, "film's_strain_energy_eV": 2.29, "atoms_within_3.6_Å_of_the_guest_xyz": "N -1.70 0.76 -0.12; N 1.88 -0.19 -0.38; Al 1.57 -0.80 1.41; Al -1.62 0.09 1.62; Al 0.97 -0.47 -2.03; Al -1.50 0.36 -1.91; N -0.73 -1.35 -1.99; N -0.62 -2.42 0.64; N -0.01 -0.18 2.58; N 0.03 1.11 -2.72; Al 2.50 1.58 -0.59; N 1.18 2.92 -0.45; Al -1.68 -2.62 -0.92; Al -2.58 2.21 0.46; Al 1.02 1.26 3.12; Al 0.11 3.41 0.88"}, "hops": [{"top_eV": 2.29, "neighbours_at_the_top_Å": "N 1.89, N 2.01, Al 2.18, Al 2.29, Al 2.35", "next_site_eV": 1.03, "neighbours_there_Å": "N 1.98, N 2.08, N 2.10, Al 2.43, Al 2.44, Al 2.51, Al 2.51, Al 2.52", "guest_moves_Å": 4.1, "film's_largest_move_Å": 0.4, "lesser_sites_passed": 2}, {"top_eV": 2.29, "neighbours_at_the_top_Å": "N 1.89, N 2.08, Al 2.26, Al 2.28, Al 2.35, N 2.44", "next_site_eV": 1.67, "neighbours_there_Å": "N 2.10, N 2.15, N 2.17, N 2.18, Al 2.38, Al 2.41, Al 2.42, Al 2.48, Al 2.53", "guest_moves_Å": 3.1, "film's_largest_move_Å": 0.2, "lesser_sites_passed": 1}, {"top_eV": 1.96, "neighbours_at_the_top_Å": "N 2.08, N 2.08, N 2.25, Al 2.29, Al 2.33, N 2.36, N 2.39, Al 2.41", "next_site_eV": 0.83, "neighbours_there_Å": "N 1.99, N 2.00, N 2.07, Al 2.31, Al 2.34, N 2.38", "guest_moves_Å": 2.2, "film's_largest_move_Å": 0.8, "lesser_sites_passed": 1}, {"top_eV": 1.89, "neighbours_at_the_top_Å": "N 2.03, N 2.10, N 2.13, N 2.17, Al 2.33, Al 2.39, Al 2.41, Al 2.45", "next_site_eV": 0.86, "neighbours_there_Å": "N 1.87, N 2.00, N 2.05, Al 2.41, Al 2.52", "guest_moves_Å": 2.9, "film's_largest_move_Å": 1.1, "lesser_sites_passed": 2}, {"top_eV": 2.63, "neighbours_at_the_top_Å": "N 1.87, N 1.92, Al 2.26, Al 2.29, Al 2.30, N 2.51", "next_site_eV": 2.01, "neighbours_there_Å": "N 1.93, N 2.06, N 2.07, N 2.12, Al 2.30, Al 2.32, Al 2.36", "guest_moves_Å": 2.2, "film's_largest_move_Å": 0.9, "lesser_sites_passed": 1}, {"top_eV": 2.54, "neighbours_at_the_top_Å": "N 2.00, N 2.02, N 2.12, Al 2.18, Al 2.27, N 2.44, Al 2.49", "next_site_eV": 1.15, "neighbours_there_Å": "N 1.82, N 1.93, N 2.12, Al 2.26, Al 2.46, Al 2.49", "guest_moves_Å": 2.1, "film's_largest_move_Å": 1.0, "lesser_sites_passed": 2}], "film's_bonds_changed_at_the_end": {"broken": {"Al–N": 1}, "made": {"Al–N": 1}}, "lasting_change_in_the_film_eV": 0.0}}, "cell 3": {"search": "11 paths that a learned potential proposed, 318 pulls and 17 bands met 125 sites and 49 converged saddles, in 10,981 force calls, of which the last 4,907 gained little or nothing.", "barrier_eV": {"r²SCAN": 2.84, "r²SCAN+rVV10": 2.83, "PBEsol": 2.64, "HSE06": 2.92, "DD-PBE0": 2.91}, "r²SCAN": {"lowest_site": {"film's_bonds_changed": {"broken": {"Al–N": 3}, "made": {"Al–N": 2}}, "neighbours_Å": "N 1.87, N 1.92, N 2.13, Al 2.35, Al 2.45", "guest's_Bader_charge_e": 0.18, "cell's_moment_μB": 1.0, "guest's_Hirshfeld_moment_μB": 0.76, "highest_filled_level": {"over_the_film's_valence_edge_eV": -0.12, "share_on_the_guest": 0.22}, "lowest_empty_level": {"over_the_film's_valence_edge_eV": 1.42, "share_on_the_guest": 0.56}, "film's_strain_energy_eV": 2.12, "atoms_within_3.6_Å_of_the_guest_xyz": "N -0.79 1.60 0.57; N 1.17 -1.47 -0.40; N 0.15 1.00 -1.87; Al -1.42 -1.57 -1.02; Al 1.25 -0.47 -2.05; Al 0.22 2.52 -0.83; Al 0.14 2.28 1.97; Al 0.31 -3.02 0.22; Al -1.53 0.97 -2.57; Al -2.53 1.41 1.26; Al -2.02 -1.63 1.87; Al 2.82 -1.34 0.71; N -2.35 -0.63 -2.24; N -2.85 -1.75 0.21; N -0.46 -2.76 1.87; N 1.88 1.77 2.33"}, "highest_top": {"distance_from_the_lowest_site_Å": 2.8, "film's_bonds_changed_since_then": {"broken": {"Al–N": 2}, "made": {"Al–N": 2}}, "neighbours_Å": "N 2.01, N 2.03, N 2.07, Al 2.29, Al 2.50, N 2.55", "guest's_Bader_charge_e": 0.29, "cell's_moment_μB": 1.0, "guest's_Hirshfeld_moment_μB": 0.82, "highest_filled_level": {"over_the_film's_valence_edge_eV": 0.23, "share_on_the_guest": 0.55}, "lowest_empty_level": {"over_the_film's_valence_edge_eV": 1.87, "share_on_the_guest": 0.59}, "film's_strain_energy_eV": 3.16, "atoms_within_3.6_Å_of_the_guest_xyz": "N -0.83 0.80 -1.64; N 0.04 -1.85 -0.83; N 1.24 0.00 1.65; Al 1.33 0.16 -1.86; Al -1.49 -1.97 0.34; N -1.97 -0.54 1.52; Al -0.45 -0.06 2.55; Al -0.43 2.44 -0.80; Al 2.40 0.99 0.40; Al 1.08 -2.55 0.48; N 1.23 2.56 0.13; N 2.77 -0.17 -0.95; Al -2.80 1.11 1.03; N -1.94 2.68 0.43; Al -2.73 0.92 -1.82; N -0.76 1.81 2.81; N -0.46 -3.09 1.50; Al 0.70 2.80 1.92; Al 0.01 -2.32 -2.60; Al -0.16 0.87 -3.42"}, "hops": [{"top_eV": 0.61, "top_is": "the highest point of a pull or a band, as no saddle converged", "neighbours_at_the_top_Å": "N 1.80, N 1.84", "next_site_eV": 0.35, "neighbours_there_Å": "N 1.82, N 1.85, Al 2.95", "guest_moves_Å": 0.4, "film's_largest_move_Å": 0.6}, {"top_eV": 2.84, "neighbours_at_the_top_Å": "N 2.01, N 2.03, N 2.07, Al 2.29, Al 2.50, N 2.55", "next_site_eV": 1.62, "neighbours_there_Å": "N 1.86, N 2.02, N 2.03, Al 2.30", "guest_moves_Å": 3.8, "film's_largest_move_Å": 1.8, "lesser_sites_passed": 2}, {"top_eV": 2.75, "neighbours_at_the_top_Å": "N 1.91, N 1.99, N 2.21, Al 2.25, N 2.47, Al 2.84", "next_site_eV": 1.68, "neighbours_there_Å": "N 1.97, N 2.04, N 2.12, Al 2.26, N 2.37, Al 2.46", "guest_moves_Å": 3.9, "film's_largest_move_Å": 1.1, "lesser_sites_passed": 1}, {"top_eV": 2.82, "neighbours_at_the_top_Å": "N 1.74, N 1.99, Al 2.23, Al 2.26, Al 2.29, N 2.36", "next_site_eV": 0.26, "neighbours_there_Å": "N 1.91, N 2.08, N 2.27, Al 2.52, Al 2.98", "guest_moves_Å": 4.1, "film's_largest_move_Å": 1.0}, {"top_eV": 2.14, "neighbours_at_the_top_Å": "N 2.08, N 2.18, N 2.30, Al 2.34, N 2.36, Al 2.37, Al 2.45, N 2.48, Al 2.57, Al 2.60", "next_site_eV": 1.83, "neighbours_there_Å": "N 1.92, N 2.15, N 2.23, Al 2.47, Al 2.63, Al 2.66, Al 2.90", "guest_moves_Å": 4.0, "film's_largest_move_Å": 0.4, "lesser_sites_passed": 2}, {"top_eV": 2.58, "neighbours_at_the_top_Å": "N 2.02, N 2.07, N 2.25, Al 2.36, Al 2.53, Al 2.58", "next_site_eV": 2.4, "neighbours_there_Å": "N 1.96, N 2.04, Al 2.29, N 2.39, Al 2.54", "guest_moves_Å": 2.3, "film's_largest_move_Å": 1.5, "lesser_sites_passed": 1}], "film's_bonds_changed_at_the_end": {"broken": {"Al–N": 3}, "made": {"Al–N": 4}}, "lasting_change_in_the_film_eV": -0.69}}}, "doubts": ["Some of these results are doubtful; see the notes after them."], "notes_on_the_results": {"doubts": ["In cell 2 the guest leaves the film damaged, so a lower way probably exists, which may be a collective one."]}, "run_times": ["further relaxations at one charge, in r²SCAN at the searches' cutoff, in our DFT code, 3 runs (109 atoms): 80 to 96 s each on one H100.", "a stretch of the search for hops, in r²SCAN at the searches' cutoff, in our DFT code, 6 runs (109 atoms): 558 to 1,421 s each on one H100.", "searches for saddles and their ends with a learned potential, and not DFT, 6 runs (109 atoms): 266 to 394 s each on one shared H100.", "saddles from proposed paths, in r²SCAN at the searches' cutoff, in our DFT code, 3 runs (109 atoms): 130 to 251 s each on one H100.", "bands that could complete a lower chain, in r²SCAN at the searches' cutoff, in our DFT code, 3 runs (109 atoms): 41 to 68 s each on one H100.", "single points in r²SCAN, with the search for lower states, in our DFT code, 10 runs (108 to 109 atoms): 41 to 428 s each on 8 vCPUs (AMD EPYC 9755).", "single points in r²SCAN, then r²SCAN+rVV10, then PBEsol, with the search for lower states, in our DFT code, 9 runs (109 atoms): 116 to 173 s each on 8 vCPUs (AMD EPYC 9755).", "single points in HSE06, then DD-PBE0, with the search for lower states, in our DFT code, 9 runs (109 atoms): 22 to 27 s each on one H100.", "relaxations of the film with the guest taken out, in r²SCAN at the searches' cutoff, in our DFT code, 3 runs (108 atoms): 109 to 278 s each on 4 vCPUs (AMD EPYC 9755)."]}